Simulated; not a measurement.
{"formula": "NbPCl10", "space_group": "P-1", "property": "orbital make-up of the electronic states", "method": {"name": "r²SCAN+rVV10, with Löwdin's projections of the states", "program": "our DFT code", "known_error": "In our tests on 61 crystals, our DFT code and VASP agreed within 0.05 eV on a centre and 1 point on a share nine times in ten, but another choice of orbitals often changes a share by 10 to 60% of itself, and typically moves a centre by 0.1 eV, or by 0.3 for an early metal's d and 0.7 for a metal's p."}, "notes": ["Our DFT code projects the states on free atoms' orbitals, made orthogonal by Löwdin's method, and our own script averages over energy, so counts and shares are approximate.", "A shell's centre is the mean energy of the middle 80% of its filled states, over all its element's atoms, and its marks are the means around their 10% and 90% points. Its count includes its share of the bonds, so a formally empty shell has one too.", "Energies are from the valence-band top, and states are counted down to −17 eV. A shell may have gaps between its marks, so its centre is a mean and needn't be a level. Weight in a distant band can pull a mark far out, and the centre too.", "The shares of the highest filled and the lowest empty state are means over any states that are degenerate with them. Those within 0.3 eV can differ, since a flatter band nearby can outweigh that state.", "The rest of the states lies in shells that aren't named, such as most elements' outer s, or in no orbital, as between the atoms. Most metals' empty p shells aren't projected on, so their neighbours' counts and shares take in part of that weight.", "The remaining notes are on the crystal's structure and ground state.", "In a crystal of molecules, the gap in r²SCAN+rVV10 was typically 35 to 45% narrower than by G₀W₀ in our tests."], "structure": {"cell": {"a": 6.773, "b": 7.131, "c": 13.283, "alpha": 89.93, "beta": 87.75, "gamma": 105.63}, "sites": [["Nb", "1a", 0, 0, 0], ["Nb", "1b", 0, 0, 0.5], ["P", "2i", 0.3729, 0.5909, 0.24], ["Cl", "2i", 0.0893, 0.0069, 0.3269], ["Cl", "2i", 0.1204, 0.2797, 0.8947], ["Cl", "2i", 0.1063, 0.5209, 0.3111], ["Cl", "2i", 0.1353, 0.8115, 0.8834], ["Cl", "2i", 0.2449, 0.3034, 0.5198], ["Cl", "2i", 0.2509, 0.8335, 0.5357], ["Cl", "2i", 0.3152, 0.0808, 0.0806], ["Cl", "2i", 0.336, 0.5846, 0.0954], ["Cl", "2i", 0.4729, 0.1509, 0.7203], ["Cl", "2i", 0.4764, 0.5954, 0.7233]], "relaxed_in": "r²SCAN+rVV10", "starting_structure": "a measured one from the Crystallography Open Database"}, "values": {"filled_shells": {"Nb 4d": {"electrons_per_atom": 3.4, "centre_eV": null, "lower_mark_eV": null, "upper_mark_eV": -2.1}, "P 3p": {"electrons_per_atom": 2.5, "centre_eV": null, "lower_mark_eV": null, "upper_mark_eV": -6.3}, "Cl 3p": {"electrons_per_atom": 5.2, "centre_eV": -2.19, "lower_mark_eV": -5.1, "upper_mark_eV": -0.3}}, "shares_within_0.3_eV_of_the_valence_band_top_percent": {"Cl 3p": 99}, "shares_within_0.3_eV_of_the_conduction_band_bottom_percent": {"Nb 4d": 66, "Cl 3p": 29, "the rest": 5}, "shares_of_the_highest_filled_state_percent": {"Cl 3p": 99}, "shares_of_the_lowest_empty_state_percent": {"Nb 4d": 65, "Cl 3p": 27, "P 3p": 1, "the rest": 7}}, "ground_state": {"method": "r²SCAN+rVV10", "program": "our DFT code", "energy_above_hull_meV_per_atom": 0, "magnetic_order": "none"}, "notes_on_the_results": {"notes": ["Part of Nb 4d lies far down, among the s bands, which pull its lower mark down to −11.2 eV, and can pull its centre too, which comes out at −3.39 eV, so neither is given as a value.", "Part of P 3p lies far down, among the s bands, which pull its lower mark down to −16.7 eV, and can pull its centre too, which comes out at −10.19 eV, so neither is given as a value.", "The remaining notes are on the crystal's structure and ground state.", "Its volume ends 7% smaller than in the measured structure from which it began. The calculation leaves out thermal and zero-point expansion."]}, "run_times": {"this_property": ["Our DFT code, r²SCAN+rVV10 single point with density of states (24 atoms, 48 k-points, 360-point k-mesh for the density of states): 97 s on 16 vCPUs (AMD EPYC)."]}}